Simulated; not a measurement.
{"formula": "La3Pd2AgIn3", "space_group": "P-62m", "property": "Bader charges", "method": {"name": "r²SCAN, with Bader's analysis of the density", "program": "our DFT code", "known_error": "In our tests on over 100 crystals, our DFT code's and VASP's mean charges of an element differed by 0.01 e in the median, and by about 0.3 e at most, in perchlorates, where our DFT code's match a calculation with all the electrons."}, "notes": ["A Bader charge is not an oxidation state: in a salt it's usually smaller, and in an alloy it also counts how the atoms share the space.", "Our own script averages the atoms' charges, and gives any maximum of the density on a bond between two like atoms of a non-metal or metalloid to those atoms.", "Electrons between the atoms, as in an electride, count as an atom's unless the density has a maximum there."], "values": {"mean_charges_e": {"La": 1.44, "Pd": -1.29, "Ag": -0.8, "In": -0.31}, "mean_basin_volumes_Å3": {"La": 23.1, "Pd": 26.4, "Ag": 23.0, "In": 25.9}}, "structure": {"cell": {"a": 7.889, "c": 4.131}, "sites": [["La", "3f", 0.4178, 0, 0], ["Pd", "2d", "1/3", "2/3", 0.5], ["Ag", "1a", 0, 0, 0], ["In", "3g", 0.7466, 0, 0.5]], "relaxed_in": "r²SCAN", "starting_structure": "a calculated one from the Open Quantum Materials Database"}, "ground_state": {"method": "r²SCAN", "program": "our DFT code", "energy_above_hull_meV_per_atom": 0, "magnetic_order": "none"}, "run_times": {"this_property": ["Our DFT code, r²SCAN single point with Bader charges (9 atoms, 588 k-points): 43 s on 4 vCPUs (AMD EPYC)."]}}